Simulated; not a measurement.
{"formula": "Ti6ZnSn", "space_group": "P-6m2", "property": "Mössbauer parameters", "of": {"nucleus": "119Sn"}, "method": {"name": "r²SCAN", "program": "dft", "known_error": "In our tests its isomer shifts missed 27 measured ones by 0.12 mm/s on average, and its splittings were typically a quarter off, and too large for tin(II)."}, "notes": ["The parameters are for atoms at rest. Velocities are for the γ ray of 23.87 keV. The splitting has the sign of eQVzz, for the excited level's tabulated quadrupole moment Q of −132 mb (Stone, IAEA, INDC(NDS)-0833, 2021).", "The hyperfine field rests on the calculated magnetic order, leaves out its orbital and dipolar parts, and isn't given as a value. At Sb in Pd₂MnSb it was 15% too large (Phys. Rev. C 13, OSTI 7362589).", "The isomer shift is against CaSnO₃ or SnO₂, from the density at the nucleus by a straight line that is fitted to the measured shifts of 27 sites. How well it ranks similar crystals hasn't been tested.", "Spin–orbit coupling is left out, which can move the gradients at and beside Sn. In our tests it moved some heavy elements' by next to nothing, and Bi's in Bi₂Se₃ by over half.", "The gradients are those of the magnetic state, whose order, uneven filling of the orbitals or slight distortion can give a site a gradient or an asymmetry that the structure's symmetry forbids."], "caution": "The crystal's structure or ground state is in some doubt; see the notes after the results.", "values": {"sites": {"Sn": {"isomer_shift_mm_per_s": 1.49, "quadrupole_splitting_mm_per_s": -0.07, "Vzz_1e21_V_per_m2": 0.8, "asymmetry": 0, "Vzz_axis": "along c", "contact_hyperfine_field_T": null}}}, "structure": {"cell": {"a": 5.79, "c": 4.725}, "sites": [["Ti", "3j", 0.4999, 0.5001, 0], ["Ti", "3k", 0.8354, 0.1646, 0.5], ["Zn", "1a", 0, 0, 0], ["Sn", "1d", "1/3", "2/3", 0.5]], "relaxed_in": "r²SCAN", "starting_structure": "a calculated one from the Alexandria database"}, "ground_state": {"method": "r²SCAN", "program": "dft", "energy_above_hull_meV_per_atom": 30, "magnetic_order": "ferrimagnetic", "kind_of_order_is_decided_in_this_method": false}, "notes_on_the_results": {"notes": ["At Sn the calculation gives a contact hyperfine field of size 0.9 T.", "By Löwdin's projections, Sn's valence shell holds 1.35 s and 3.46 p electrons, of which the p orbital along the axis of Vzz holds 1.17 electrons, and the two across it 1.15 each on average. These counts move charge from anions to cations, so they compare only between sites with like neighbours, and to about 0.03 electron. In our tests an imbalance of under 0.2 electron followed the gradient poorly. In a few test crystals an s electron was worth about +3.6 mm/s of shift, and a p electron −0.4.", "The remaining notes are on the crystal's structure and ground state.", "DFT often gives a metal weak moments that the real one lacks, so this one's may not be real."]}, "run_times": {"this_property": ["r²SCAN single point with electric field gradients, 2 runs (8 atoms, spin-polarised): 41 s (1,694 k-points) and 77 s (3,332 k-points) on 16 vCPUs (AMD EPYC).", "r²SCAN single point (8 atoms, 1,100 k-points, spin-polarised): 2.3 min on 4 vCPUs (Intel Xeon).", "Together these used 41 vCPU-minutes."]}}